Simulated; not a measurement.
{"formula": "BaLu2F8", "space_group": "C2/m", "property": "relaxed structure and formation energy", "method": {"name": "r²SCAN", "program": "dft", "known_error": "On oxides and halides in our tests, it missed measured formation enthalpies by 0.07 eV per atom and volumes by 1% on average. Its competing phases and elements may have used any of our builds. Put on one zero, their energies agreed within 0.13 meV per atom in nine of ten, but about one magnetic run in fifty ended in another state."}, "notes": ["A learned potential took the relaxation's first steps, and DFT finished it. No distortion of lower symmetry was looked for, except any that an order of spins or orbitals brings, so the crystal may be unstable against one.", "The hull is built from a list of measured and predicted phases of these elements, in the same method. Most of those were relaxed by a learned potential and then loosely by DFT, which in a few left the potential's cell as it was.", "A label such as F1 counts that element's sites, in the structure's order.", "The formation energy is relative to bcc Ba, hcp Lu (ferromagnetic in r²SCAN, unlike the real metal; the moments lower that metal by about 25 meV per Lu atom) and F₂ molecules.", "Our list of phases has no other structure of this formula, so none was compared.", "r²SCAN puts Lu's filled 4f levels above fluorine's 2p band, so a fluoride's gap can be too narrow in r²SCAN. In our tests two Lu fluorides' gaps lay 1.2 to 1.3 eV under those with Y in place of Lu, against 0.2 to 0.3 in HSE06.", "The gap of a halide in r²SCAN is typically 25 to 35% too narrow, by our tests."], "values": {"formation_energy_eV_per_atom": -4.376, "energy_above_hull_meV_per_atom": 0, "cohesive_energy_eV_per_atom": 5.99, "band_gap_eV": 7.57, "gap_is_direct": false, "least_direct_gap_eV": 7.75, "density_g_per_cm3": 7.15, "volume_Å3_per_atom": 13.49, "magnetic_order": "none", "dimensions_of_bonding": 3, "is_polar": false, "nearest_neighbours_Å": {"Lu–F": 2.21, "Ba–F": 2.72}, "neighbours": {"Ba": "12 F at 2.72 to 2.90 Å [BaF₁₂ cuboctahedron]", "Lu": "8 F at 2.21 to 2.29 Å", "F1": "2 Lu at 2.21 Å (146° apart) and 1 Ba at 2.72 Å", "F2": "2 Lu at 2.22 Å (111° apart) and 1 Ba at 2.73 Å", "F3": "2 Lu at 2.23 and 2.29 Å (113° apart) and 2 Ba at 2.83 and 2.90 Å"}, "shortest_distances_of_other_pairs_Å": {"Lu–Lu": 3.64, "Ba–Lu": 3.97}, "lowest_mixture_of_other_formulas": [{"formula": "BaLuF5", "space_group": "C2/c", "share_of_atoms": 0.636, "formation_energy_eV_per_atom": -4.34, "structure_is_by_analogy": true}, {"formula": "LuF3", "space_group": "Pnma", "share_of_atoms": 0.364, "formation_energy_eV_per_atom": -4.392, "structure_is_by_analogy": true}], "energy_above_that_mixture_meV_per_atom": -17}, "structure": {"cell": {"a": 6.879, "b": 10.368, "c": 4.218, "beta": 99.39}, "sites": [["Ba", "2a", 0, 0, 0], ["Lu", "4h", 0, 0.3243, 0.5], ["F", "4g", 0, 0.2621, 0], ["F", "4i", 0.3949, 0, 0.2253], ["F", "8j", 0.1877, 0.1408, 0.5612]], "relaxed_in": "r²SCAN", "before_relaxation": {"source": "a calculated one, made by putting other elements into a structure from the Materials Project or the Crystallography Open Database and relaxing it with the learned potential PET-OMat", "space_group": "C2/m", "cell": {"a": 6.904, "b": 10.429, "c": 4.241, "beta": 98.95}, "sites": [["Ba", "2a", 0, 0, 0], ["Lu", "4h", 0, 0.3249, 0.5], ["F", "4g", 0, 0.265, 0], ["F", "4i", 0.3973, 0, 0.2311], ["F", "8j", 0.1877, 0.1423, 0.5604]]}}, "notes_on_the_results": {"notes": ["Through its 12 F, Ba shares faces with 2 Ba and 4 Lu, edges with 4 Lu, and corners with 4 Lu. Through its 8 F, Lu shares faces with 2 Ba, edges with 2 Ba and 3 Lu, and corners with 2 Ba and 2 Lu.", "The relaxed crystal is itself among the listed phases, one built by analogy with a form of BaTm₂F₈.", "No moments survive from a start with parallel spins.", "The band gap is indirect, from the zone-boundary point k = (0, 1, 0) to Γ. The least direct gap lies at Γ. Here k is in the reciprocal axes of the conventional cell."]}, "run_times": {"relaxation_and_ground_state": ["r²SCAN single point, 2 runs (11 atoms): 21 s (72 k-points, spin-polarised) and 29 s (288 k-points) on 4 vCPUs (Intel Xeon).", "r²SCAN relaxation (11 atoms, 72 k-points, 5 steps): 21 s on 4 vCPUs (Intel Xeon).", "r²SCAN single point with band energies (11 atoms, 72 k-points, bands at 129 k-points): 12 s on 16 vCPUs (Intel Xeon).", "r²SCAN single point with band energies (11 atoms, 72 k-points, bands at 10 k-points): 14 s on 4 vCPUs (Intel Xeon).", "Together these used 8.9 vCPU-minutes."]}}